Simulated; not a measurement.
{"formula": "BeAl2SiN4", "space_group": "I-42m", "property": "point defect", "of": {"defect": "N vacancy"}, "method": {"name": "r²SCAN supercell at one k-point, searched from several starting structures in PBEsol, corrected for its size, and set against HSE06's band edges", "program": "VASP 6.6.1, with our DFT code for the band edges and the permittivity, and pydefect 0.10.1 for the correction", "known_error": "Seven anion vacancies' levels were 0.6 eV from measured ones on average; formation energies were 0.5 eV off for Schottky and Frenkel pairs, nearly all in halides, and a like calculation of neutral oxygen vacancies was 0.8 eV off."}, "notes": ["Charges from +3 to −3 were calculated, in a supercell of 96 atoms whose images lie 9.9 Å apart. There, at one mean-value k-point, away from Γ, VASP relaxed 18 defect structures with PBEsol, and then, with r²SCAN, the best at each charge that the defect held. A relaxation stops, often at its first step in the second functional, once it is predicted to gain under 4 meV more in the first or 8 meV in the second, and that gain is counted. One that runs out of steps may have up to 50 meV left. The size correction (after Kumagai and Oba) uses a static permittivity of 8.1 to 8.8 by axis.", "Aligned by the mean electrostatic potential, HSE06's valence-band top lies 0.69 eV below r²SCAN's, and its conduction-band bottom 0.03 eV below r²SCAN's, whose gap is 4.03 eV with the supercell's settings. Unless it is said below, a deep level stays put while those edges move, so its depth changes by that edge's shift.", "The remaining notes are on the crystal's structure and ground state.", "The gap in r²SCAN is typically 20 to 30% too narrow, by our tests."], "caution": "Some of these results are doubtful; see the notes after them.", "values": {"host_band_gap_eV": 4.69, "stable_charges": [3, 2, 1, 0], "transition_levels": [{"charges": "+3/+2", "above_valence_band_eV": 0.81, "below_conduction_band_eV": 3.88}, {"charges": "+2/+1", "above_valence_band_eV": 1.07, "below_conduction_band_eV": 3.62}, {"charges": "+1/0", "above_valence_band_eV": 4.23, "below_conduction_band_eV": 0.46}], "formation_energy_with_fermi_level_at_valence_band_top_eV": {"+3": -2.88, "+2": -2.06, "+1": -1.0, "0": 3.23, "-1": 8.03}, "formation_energy_with_fermi_level_in_mid_gap_eV": 1.35, "growth_for_these_energies": {"favours_the_defect": "most", "chemical_potentials_from_elements_at_0_K_eV": {"N": -2.67}, "in_equilibrium_with": ["the phases into which the crystal would decompose, in its place", "elemental Si", "solid BeSiN₂ from the Materials Project", "solid Be₃N₂ from the Materials Project"]}, "opposite_growth": {"chemical_potentials_from_elements_at_0_K_eV": {"N": -1.03}, "in_equilibrium_with": ["the phases into which the crystal would decompose, in its place", "N₂ gas at 1000 K and 1 bar"], "adds_to_formation_energy_eV": 1.64}, "unpaired_electrons": {"+3": 0, "+2": 1, "+1": 0, "0": 1}, "capture_of_a_carrier": {"charge_before": 2, "captures": "electron", "zero_phonon_line_eV": 3.62, "relaxation_energy_eV": 1.17, "mean_phonon_energy_meV": 67, "huang_rhys_factor": 17.6, "classical_barrier_to_nonradiative_capture_eV": 1.28, "emission_peak_if_radiative_eV": 2.45, "emission_width_at_300_K_eV": 0.71}}, "structure": {"cell": {"a": 4.22, "c": 8.446}, "sites": [["Be", "2a", 0, 0, 0], ["Al", "4d", 0, 0.5, 0.25], ["Si", "2b", 0, 0, 0.5], ["N", "8i", 0.2435, 0.2435, 0.3831]], "relaxed_in": "r²SCAN", "starting_structure": "a calculated one from the Alexandria database"}, "ground_state": {"method": "r²SCAN", "program": "our DFT code", "energy_above_hull_meV_per_atom": 50, "magnetic_order": "none"}, "notes_on_the_results": {"notes": ["No negative state was found to be stable in the gap (though the crossing (0/−1) lies only 0.11 eV inside the conduction band).", "At a charge of +3, its nearest Si (at first 1.76 Å away) moves about 0.45 Å outwards, its nearest Be (at first 1.82 Å away) moves about 0.45 Å outwards, and its 2 nearest Al (at first 1.87 Å away) move about 0.4 Å outwards. At a charge of +2, with one unpaired electron and 55% of the atoms' spin on three N, one Si and two Al, its nearest Si (at first 1.76 Å away) moves about 0.25 Å outwards, its nearest Be (at first 1.82 Å away) moves about 0.4 Å outwards, and its 2 nearest Al (at first 1.87 Å away) move about 0.15 Å outwards. At a charge of +1, its nearest Si (at first 1.76 Å away) moves by under 0.05 Å on average, its nearest Be (at first 1.82 Å away) moves about 0.35 Å outwards, and its 2 nearest Al (at first 1.87 Å away) move about 0.05 Å inwards. At a charge of 0, with one unpaired electron, its nearest Si (at first 1.76 Å away) moves about 0.05 Å outwards, its nearest Be (at first 1.82 Å away) moves about 0.25 Å outwards, and its 2 nearest Al (at first 1.87 Å away) move about 0.15 Å inwards.", "These energies put the crystal 50 meV per atom above its competing phases of other formulas, so it is taken as level with them, which narrows the chemical potentials' range or fixes them.", "At a charge of +2 the defect can capture an electron from the conduction-band bottom, which frees 3.62 eV. The atoms then move, by 2.0 amu^½ Å in mass-weighted distance, and give 1.17 eV to phonons, so the emission peaks at 2.45 eV. Of that relaxation, 0.21 eV is the correction for the cell's size, mostly for the ions' polarisation beyond it. The motion and its forces are only those within the cell. By the forces that set off that motion, the phonons' mean energy is 67 meV, and so the Huang–Rhys factor is 18. That makes the band 0.66 eV wide at half its height in the cold, and 0.71 eV at 300 K. The two states' parabolas cross 1.3 eV up, which is the classical barrier to capture without light. Any error in HSE06's gap passes into these energies. Stiff modes rule the phonons' mean energy, so the Huang–Rhys factor is a lower bound. In our tests in GaN, this method's emission peaks were 0.15 to 0.9 eV too low.", "With the Fermi level at the valence-band top, the formation energy is 13.72 eV at a charge of −2 and 19.96 eV at −3. By these runs those charges are never stable, and in a larger cell the defect may not keep them.", "N₂ is taken as no richer than at 1000 K and 1 bar, and all else is at 0 K. With the Fermi level less than 1.03 eV above the valence-band top its energy is below zero, so it would form until it had pushed the Fermi level back. No growth is in equilibrium with so unstable a crystal. Its own atoms' chemical potentials are on average 0.05 eV higher than those that are used, and one element's may be many times that, which would shift the formation energies, but not the levels.", "The size correction reaches 1.8 eV, so the energy at a charge of +3 is less sure. HSE06 often makes so wide a gap too narrow, by a few tenths of an eV or, in the widest, by over 2 eV, so levels may lie further from one edge or both than is given, and one just inside the true gap may be missed. The edges' error also passes into the formation energies of charged states, and of those with a shallow or localised carrier."]}, "run_times": {"this_property": ["Our DFT code, r²SCAN single point (8 atoms, 128 k-points): 5 s on 4 vCPUs (Intel Xeon 6975P-C).", "Our DFT code, HSE06 single point with band energies (8 atoms, 75 k-points, bands at 1 k-point): 6 s on 16 vCPUs (Intel Xeon Platinum 8488C).", "Our DFT code, r²SCAN single point with band energies (8 atoms, 245 k-points, bands at 4 k-points): 7 s on 4 vCPUs (Intel Xeon Platinum 8259CL).", "Our DFT code, r²SCAN DFPT Γ-point phonons, permittivity and Born charges with their ground state (8 atoms, 128 k-points, further k-points of its own for the field's response): 20 s on 4 vCPUs (Intel Xeon Platinum 8124M).", "pydefect, finite-size charge corrections, 23 runs: 2 to 3 s each on 4 vCPUs, summing to 56 s.", "Its runs, timed or not, include those on the perfect crystal, and any on an element, but not those behind its hull of competing phases."]}}